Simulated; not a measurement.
{"material": "amorphous Sc₀.₉Hf₀.₁O₁.₅₅ on monolayer MoS₂", "family": "amorphous insulators on monolayer channels", "design": {"channel": "MoS2", "host": "Sc", "guest": "Hf", "share": 0.1, "nitrogen": 0}, "what": "one periodic stack of amorphous Sc₀.₉Hf₀.₁O₁.₅₅ and monolayer MoS₂, with two interfaces", "formula": "Hf5Mo12Sc42H8O77S24", "method": "A stack is periodic, with one perfect trigonal prismatic sheet of 12 formula units between the two faces of a film of the insulator. The film was melted and quenched alone by the learned potential PET-MAD, with every mass set to 25 u, and four hydrogens on each face, which extra anions balance (two H₂O in an oxide). Restraints kept it within 21 Å, the anions apart, and each hydrogen on an anion near its face. That potential, with D3's dispersion, laid the sheet on the film and set the stack's height. Then r²SCAN+rVV10 relaxed its atoms for up to about eight steps at Γ, and r²SCAN at one other k-point lined up the sheet and the film's middle by the potentials at their atoms. The insulator's edges are medians over 6 cells of the glass alone, which PET-MAD quenched and r²SCAN relaxed. They are from PBE0 with 1/ε∞ of exact exchange, in one snapshot of PET-MAD's zero-point and 300 K vibrations. The sheet is cut from the 2H crystal, as r²SCAN+rVV10 relaxes that. Its edges are the free sheet's in HSE06, each moved as spin–orbit coupling moves r²SCAN's. The code is our DFT code, but for the crystal, the spin–orbit shifts and the glass's ε∞, which are VASP's.", "check_against_measurements": {"summary": "This method failed its check, against 20 barriers for holes by photoemission on MoS₂ and WS₂ of one or more layers. A change of insulator was 1.31 eV off (root mean square), where 0.5 was allowed and predicting no change gives 1.28. The values were 1.0 eV off, and the worst, one each of TiO₂ and ZnO, 2.5 eV. Three changes of channel on silica were 0.95 eV off, against 0.57. Six conduction edges by internal photoemission were from 0.4 eV too low to 1.4 eV too high. These figures are from before hydrogen was tethered to the anions in the melt. The channel's gap, which the barrier for electrons subtracts, is unchecked, as are the density, the permittivity and the bonds.", "properties": {}}, "caveats": ["The barriers rest on the dipoles of the film's faces, which the potential and the assumed amount of hydrogen set, and the standard errors leave that out. The potential feels no long-range field, and nothing keeps a film unpolarised. So a stack's barriers are for the film's middle, between faces whose own can differ by 2 eV. An insulator that is grown on a sheet may meet it quite differently, and its screening of the sheet's gap isn't included.", "A stack has a gap if r²SCAN gives it over 0.3 eV at its one k-point. The others are averaged in, and the mean is unsound if they are the majority.", "By our own rule, a cell is partly crystallised if its cations' strongest Bragg peak is over half a perfect crystal's. Glassy ones have 0.15 to 0.4 of it, and some lie between.", "The hybrid's gaps of these glasses can miss those of real films by about 2 eV either way. Silica's is 9.9 eV against a measured 8.9 (Afanas'ev and Stesmans, 2000).", "The quick quench leaves defects in some films, such as molecules of water, or silicon with under four anions."], "this_stack": {"electron_barrier_ev": 3.076, "hole_barrier_ev": 0.683, "r2scan_gap_at_one_k_point_ev": 1.89}, "mean_of_all_stacks": {"electron_barrier_ev": 2.946, "hole_barrier_ev": 0.813, "percent_with_a_gap": 100.0}, "partly_crystallised": false, "strongest_bragg_peak_of_the_cations": 0.367, "closest_pair_across_without_hydrogen": {"atoms": "S–O", "angstrom": 2.76}, "hydrogens_on_no_anion": 0, "oxygens_with_two_or_more_hydrogens": 1, "quench_ps": 14.7, "structure_from_learned_potential": {"lattice_angstrom": [[11.0, 0.0, 0.0], [-5.5, 9.526, 0.0], [0.0, 0.0, 25.358]], "sites_fractional": [["Mo", 0.1662, 0.6764, 0.0523], ["S", 0.834, 0.3475, 0.9929], ["S", 0.8336, 0.3442, 0.1145], ["Mo", 0.3334, 0.0094, 0.0522], ["S", 0.9993, 0.6761, 0.9914], ["S", 0.0015, 0.678, 0.1141], ["Mo", 0.1675, 0.1763, 0.0528], ["S", 0.8349, 0.8432, 0.9912], ["S", 0.8336, 0.8432, 0.1137], ["Mo", 0.3329, 0.5108, 0.052], ["S", 0.0028, 0.1773, 0.9922], ["S", 0.0002, 0.1763, 0.114], ["Mo", 0.4986, 0.842, 0.0516], ["S", 0.1655, 0.5093, 0.9911], ["S", 0.1674, 0.5114, 0.1137], ["Mo", 0.5004, 0.3439, 0.0525], ["S", 0.1666, 0.0097, 0.9912], ["S", 0.1667, 0.0086, 0.1137], ["Mo", 0.6668, 0.6768, 0.0522], ["S", 0.3333, 0.3432, 0.9913], ["S", 0.3339, 0.3459, 0.113], ["Mo", 0.835, 0.0096, 0.0522], ["S", 0.4997, 0.6758, 0.9905], ["S", 0.4996, 0.6774, 0.1131], ["Mo", 0.6673, 0.1787, 0.0526], ["S", 0.3323, 0.8426, 0.9907], ["S", 0.3335, 0.8429, 0.1133], ["Mo", 0.8339, 0.5119, 0.0536], ["S", 0.5007, 0.1775, 0.9912], ["S", 0.4998, 0.1767, 0.1137], ["Mo", 0.0001, 0.8424, 0.0526], ["S", 0.6675, 0.5101, 0.9914], ["S", 0.6659, 0.5111, 0.1141], ["Mo", 0.0006, 0.3441, 0.053], ["S", 0.6673, 0.0114, 0.9916], ["S", 0.6665, 0.0094, 0.1128], ["Sc", 0.4385, 0.2093, 0.6863], ["O", 0.8303, 0.3499, 0.6104], ["Sc", 0.8505, 0.0426, 0.5298], ["O", 0.1685, 0.8518, 0.5172], ["O", 0.2119, 0.989, 0.8134], ["O", 0.9769, 0.9659, 0.669], ["Sc", 0.6833, 0.1519, 0.7526], ["O", 0.2687, 0.5446, 0.7381], ["O", 0.3237, 0.0029, 0.7215], ["O", 0.456, 0.3736, 0.7312], ["Sc", 0.765, 0.1582, 0.6438], ["Sc", 0.0842, 0.1662, 0.6354], ["Sc", 0.5533, 0.7472, 0.6155], ["O", 0.711, 0.2207, 0.3071], ["Sc", 0.2841, 0.3835, 0.7839], ["O", 0.5876, 0.1467, 0.6782], ["Sc", 0.6774, 0.6846, 0.5103], ["Sc", 0.95, 0.3697, 0.45], ["Sc", 0.623, 0.5258, 0.6795], ["Sc", 0.2259, 0.0118, 0.5812], ["O", 0.0094, 0.2949, 0.384], ["Sc", 0.7486, 0.4553, 0.5719], ["Sc", 0.8107, 0.1501, 0.3561], ["O", 0.7085, 0.7434, 0.6643], ["O", 0.9223, 0.0, 0.4577], ["O", 0.0959, 0.8343, 0.4122], ["O", 0.3534, 0.9359, 0.603], ["O", 0.7096, 0.5647, 0.8355], ["Sc", 0.9841, 0.2324, 0.7513], ["O", 0.3148, 0.2032, 0.2218], ["Sc", 0.4451, 0.726, 0.7628], ["Sc", 0.5705, 0.385, 0.7956], ["Sc", 0.0167, 0.8789, 0.4802], ["Hf", 0.2618, 0.5265, 0.6583], ["O", 0.4931, 0.1137, 0.5045], ["Sc", 0.2743, 0.0175, 0.3933], ["O", 0.4174, 0.6195, 0.3534], ["O", 0.8045, 0.0593, 0.7058], ["O", 0.1194, 0.6029, 0.3288], ["O", 0.1981, 0.3774, 0.28], ["Sc", 0.7722, 0.8759, 0.4068], ["O", 0.824, 0.7292, 0.4422], ["O", 0.8581, 0.3087, 0.7169], ["Sc", 0.0016, 0.6577, 0.3616], ["Sc", 0.4532, 0.2617, 0.4773], ["O", 0.5045, 0.6142, 0.5515], ["Sc", 0.448, 0.9358, 0.673], ["O", 0.7377, 0.4949, 0.7371], ["Sc", 0.2016, 0.4881, 0.3498], ["Sc", 0.8944, 0.7905, 0.6094], ["O", 0.0533, 0.0313, 0.5532], ["O", 0.4363, 0.7469, 0.6828], ["O", 0.8061, 0.1208, 0.8047], ["O", 0.5455, 0.1961, 0.7861], ["O", 0.5803, 0.4289, 0.4225], ["O", 0.7562, 0.8423, 0.5626], ["O", 0.2597, 0.5853, 0.4329], ["O", 0.9955, 0.5981, 0.8439], ["O", 0.7555, 0.2491, 0.4119], ["Hf", 0.3903, 0.9728, 0.8022], ["Hf", 0.7084, 0.0386, 0.8718], ["O", 0.8943, 0.0196, 0.3531], ["O", 0.2691, 0.3394, 0.3739], ["Sc", 0.8847, 0.6407, 0.7869], ["O", 0.0235, 0.6121, 0.7417], ["Sc", 0.1316, 0.5717, 0.7937], ["O", 0.204, 0.1113, 0.4493], ["Sc", 0.1775, 0.7215, 0.5838], ["O", 0.5181, 0.0109, 0.8633], ["O", 0.2082, 0.3713, 0.5815], ["Sc", 0.3204, 0.5839, 0.5156], ["Sc", 0.0832, 0.1467, 0.389], ["Sc", 0.4481, 0.7665, 0.4057], ["O", 0.3333, 0.213, 0.5461], ["O", 0.8001, 0.5196, 0.3682], ["O", 0.446, 0.5259, 0.6461], ["O", 0.4754, 0.1704, 0.4041], ["O", 0.0984, 0.374, 0.8065], ["O", 0.3028, 0.7616, 0.8044], ["O", 0.8557, 0.6696, 0.5341], ["O", 0.3371, 0.6745, 0.5937], ["O", 0.6526, 0.7757, 0.7737], ["O", 0.5778, 0.7057, 0.4426], ["O", 0.1217, 0.564, 0.5262], ["Sc", 0.6267, 0.3283, 0.3554], ["Sc", 0.3076, 0.2737, 0.3028], ["O", 0.8545, 0.2088, 0.9082], ["O", 0.9165, 0.1649, 0.5968], ["O", 0.0046, 0.2659, 0.502], ["O", 0.6798, 0.0298, 0.5013], ["Sc", 0.6221, 0.6832, 0.8455], ["O", 0.5242, 0.9466, 0.7531], ["O", 0.4292, 0.5708, 0.8181], ["Hf", 0.805, 0.8825, 0.7211], ["O", 0.3606, 0.8907, 0.4084], ["Sc", 0.1314, 0.9968, 0.7303], ["O", 0.2532, 0.1374, 0.6494], ["O", 0.127, 0.1633, 0.7561], ["O", 0.6035, 0.4513, 0.5206], ["O", 0.0841, 0.8216, 0.6173], ["Sc", 0.1726, 0.2271, 0.5105], ["O", 0.3944, 0.7925, 0.4979], ["O", 0.1922, 0.0857, 0.3384], ["O", 0.8222, 0.4045, 0.5038], ["Sc", 0.4318, 0.4108, 0.5775], ["O", 0.9385, 0.8375, 0.7616], ["O", 0.6968, 0.8594, 0.8844], ["O", 0.9941, 0.5736, 0.4336], ["O", 0.5036, 0.3399, 0.3055], ["Hf", 0.7859, 0.5278, 0.4519], ["O", 0.6062, 0.961, 0.6142], ["Sc", 0.9069, 0.4918, 0.6817], ["O", 0.1095, 0.3224, 0.6807], ["O", 0.0882, 0.5452, 0.6345], ["O", 0.3432, 0.4071, 0.4827], ["Sc", 0.5003, 0.9612, 0.5454], ["O", 0.6448, 0.9613, 0.3908], ["O", 0.3779, 0.3065, 0.8355], ["O", 0.8142, 0.5861, 0.637], ["Sc", 0.197, 0.736, 0.4598], ["Sc", 0.5788, 0.0747, 0.4392], ["Sc", 0.0101, 0.3815, 0.571], ["Sc", 0.4381, 0.4964, 0.4109], ["O", 0.5573, 0.3649, 0.6267], ["H", 0.6898, 0.2081, 0.2702], ["H", 0.1803, 0.4029, 0.2459], ["H", 0.2785, 0.2181, 0.1892], ["H", 0.4122, 0.2332, 0.2148], ["H", 0.9716, 0.5832, 0.8807], ["H", 0.1486, 0.965, 0.8426], ["H", 0.9325, 0.2734, 0.8866], ["H", 0.3253, 0.2049, 0.8369]]}, "structure_after_r2scan": {"lattice_angstrom": [[11.0, 0.0, 0.0], [-5.5, 9.526, 0.0], [0.0, 0.0, 25.358]], "sites_fractional": [["Mo", 0.1818, 0.7116, 0.0506], ["S", 0.8497, 0.3806, 0.9891], ["S", 0.8483, 0.3781, 0.112], ["Mo", 0.3492, 0.0447, 0.0505], ["S", 0.0153, 0.712, 0.9891], ["S", 0.0153, 0.7115, 0.1123], ["Mo", 0.1826, 0.2119, 0.0511], ["S", 0.85, 0.8783, 0.9888], ["S", 0.8484, 0.8784, 0.1121], ["Mo", 0.3484, 0.5447, 0.0507], ["S", 0.0178, 0.2121, 0.9892], ["S", 0.0152, 0.2115, 0.1123], ["Mo", 0.5138, 0.8767, 0.0504], ["S", 0.1817, 0.5447, 0.9888], ["S", 0.1816, 0.5447, 0.1122], ["Mo", 0.5154, 0.3788, 0.0502], ["S", 0.1821, 0.045, 0.9891], ["S", 0.1827, 0.0448, 0.1125], ["Mo", 0.682, 0.7123, 0.0503], ["S", 0.3481, 0.3781, 0.9889], ["S", 0.3496, 0.3791, 0.1122], ["Mo", 0.85, 0.045, 0.0501], ["S", 0.514, 0.71, 0.9888], ["S", 0.5151, 0.7114, 0.1121], ["Mo", 0.6826, 0.2125, 0.0499], ["S", 0.3477, 0.8776, 0.9887], ["S", 0.3486, 0.8779, 0.1122], ["Mo", 0.8486, 0.5455, 0.0508], ["S", 0.5151, 0.2119, 0.9885], ["S", 0.5165, 0.2123, 0.1116], ["Mo", 0.0152, 0.8783, 0.0509], ["S", 0.6821, 0.5457, 0.9886], ["S", 0.6815, 0.5455, 0.112], ["Mo", 0.0151, 0.3779, 0.0505], ["S", 0.6804, 0.0427, 0.9893], ["S", 0.6822, 0.0449, 0.1113], ["Sc", 0.4346, 0.1974, 0.6933], ["O", 0.8239, 0.3333, 0.6118], ["Sc", 0.847, 0.0266, 0.5294], ["O", 0.1616, 0.8395, 0.5156], ["O", 0.2036, 0.9795, 0.8136], ["O", 0.9694, 0.952, 0.6676], ["Sc", 0.6726, 0.1401, 0.7523], ["O", 0.2599, 0.531, 0.7404], ["O", 0.3103, 0.9813, 0.7215], ["O", 0.446, 0.3696, 0.7355], ["Sc", 0.7564, 0.1404, 0.644], ["Sc", 0.0787, 0.157, 0.6367], ["Sc", 0.5412, 0.7293, 0.6144], ["O", 0.7005, 0.2208, 0.3098], ["Sc", 0.2765, 0.3717, 0.7863], ["O", 0.5789, 0.1302, 0.6781], ["Sc", 0.658, 0.6523, 0.5085], ["Sc", 0.9493, 0.3592, 0.4509], ["Sc", 0.6134, 0.514, 0.6827], ["Sc", 0.2162, 0.997, 0.5833], ["O", 0.0045, 0.2871, 0.3835], ["Sc", 0.7356, 0.4332, 0.5737], ["Sc", 0.8061, 0.1429, 0.3555], ["O", 0.7001, 0.7305, 0.6629], ["O", 0.9293, 0.0111, 0.4538], ["O", 0.1061, 0.8306, 0.4081], ["O", 0.3426, 0.9178, 0.602], ["O", 0.7027, 0.5584, 0.8373], ["Sc", 0.9751, 0.2215, 0.7523], ["O", 0.355, 0.2099, 0.2271], ["Sc", 0.4372, 0.7143, 0.7632], ["Sc", 0.5601, 0.3764, 0.7985], ["Sc", 0.0345, 0.897, 0.476], ["Hf", 0.2531, 0.517, 0.66], ["O", 0.4928, 0.1053, 0.5067], ["Sc", 0.2818, 0.0176, 0.391], ["O", 0.4191, 0.6126, 0.3517], ["O", 0.7973, 0.0472, 0.707], ["O", 0.1215, 0.5953, 0.3243], ["O", 0.2015, 0.3735, 0.2794], ["Sc", 0.7763, 0.8729, 0.4076], ["O", 0.8398, 0.7407, 0.4461], ["O", 0.8491, 0.2967, 0.7182], ["Sc", 0.0105, 0.6549, 0.3588], ["Sc", 0.4556, 0.2586, 0.4822], ["O", 0.491, 0.5934, 0.5521], ["Sc", 0.4368, 0.9209, 0.6724], ["O", 0.7279, 0.4817, 0.7398], ["Sc", 0.2019, 0.4844, 0.3523], ["Sc", 0.8797, 0.7696, 0.6072], ["O", 0.0451, 0.0147, 0.5493], ["O", 0.4228, 0.7321, 0.6832], ["O", 0.7966, 0.1136, 0.8057], ["O", 0.5261, 0.1857, 0.7785], ["O", 0.6084, 0.4382, 0.4348], ["O", 0.7466, 0.8202, 0.5585], ["O", 0.2574, 0.5842, 0.4303], ["O", 0.9843, 0.5826, 0.8449], ["O", 0.7541, 0.2434, 0.4117], ["Hf", 0.3788, 0.9593, 0.801], ["Hf", 0.7024, 0.0389, 0.8728], ["O", 0.8927, 0.0133, 0.3507], ["O", 0.2617, 0.3337, 0.374], ["Sc", 0.8767, 0.6293, 0.7875], ["O", 0.0163, 0.6011, 0.7424], ["Sc", 0.1234, 0.5594, 0.795], ["O", 0.1984, 0.0972, 0.4469], ["Sc", 0.1701, 0.7064, 0.5821], ["O", 0.5162, 0.0165, 0.8612], ["O", 0.1989, 0.3528, 0.5819], ["Sc", 0.3145, 0.5673, 0.5131], ["Sc", 0.0797, 0.1406, 0.3868], ["Sc", 0.4524, 0.7567, 0.4056], ["O", 0.3195, 0.1949, 0.547], ["O", 0.8097, 0.5278, 0.3691], ["O", 0.4363, 0.5137, 0.6489], ["O", 0.4781, 0.1744, 0.407], ["O", 0.0891, 0.3617, 0.8087], ["O", 0.2954, 0.7503, 0.8062], ["O", 0.8314, 0.6317, 0.5344], ["O", 0.3282, 0.6578, 0.5935], ["O", 0.6452, 0.7641, 0.7722], ["O", 0.5802, 0.6922, 0.4392], ["O", 0.1163, 0.5472, 0.5254], ["Sc", 0.6401, 0.3365, 0.3644], ["Sc", 0.3146, 0.2813, 0.305], ["O", 0.8513, 0.2166, 0.9071], ["O", 0.9089, 0.1469, 0.597], ["O", 0.0002, 0.256, 0.5033], ["O", 0.6758, 0.0168, 0.501], ["Sc", 0.619, 0.6805, 0.8447], ["O", 0.5151, 0.9334, 0.7532], ["O", 0.4251, 0.5612, 0.8204], ["Hf", 0.7983, 0.8698, 0.7192], ["O", 0.3724, 0.8929, 0.4097], ["Sc", 0.1223, 0.9842, 0.7291], ["O", 0.2472, 0.1257, 0.652], ["O", 0.1188, 0.1526, 0.7555], ["O", 0.5749, 0.4201, 0.5332], ["O", 0.0711, 0.804, 0.6149], ["Sc", 0.1705, 0.2208, 0.5092], ["O", 0.3922, 0.779, 0.4981], ["O", 0.2023, 0.0884, 0.3354], ["O", 0.822, 0.3954, 0.504], ["Sc", 0.4178, 0.387, 0.5846], ["O", 0.9302, 0.8253, 0.761], ["O", 0.6863, 0.8574, 0.8855], ["O", 0.005, 0.5672, 0.4316], ["O", 0.507, 0.3902, 0.3319], ["Hf", 0.8166, 0.5423, 0.4557], ["O", 0.5975, 0.9441, 0.6146], ["Sc", 0.8993, 0.4788, 0.6821], ["O", 0.0975, 0.3121, 0.6809], ["O", 0.0801, 0.5347, 0.6348], ["O", 0.3391, 0.3922, 0.478], ["Sc", 0.4959, 0.9486, 0.5453], ["O", 0.6476, 0.9562, 0.3914], ["O", 0.3667, 0.2904, 0.8386], ["O", 0.8027, 0.5692, 0.6382], ["Sc", 0.2037, 0.7356, 0.4577], ["Sc", 0.5775, 0.0679, 0.4402], ["Sc", 0.0041, 0.3671, 0.572], ["Sc", 0.4588, 0.4818, 0.3979], ["O", 0.5447, 0.3458, 0.6349], ["H", 0.6804, 0.2123, 0.2728], ["H", 0.1916, 0.4099, 0.2463], ["H", 0.2779, 0.145, 0.2049], ["H", 0.4345, 0.257, 0.2036], ["H", 0.9469, 0.5515, 0.8797], ["H", 0.1341, 0.9515, 0.8409], ["H", 0.9295, 0.2756, 0.8842], ["H", 0.3119, 0.1887, 0.8371]]}, "definitions": "The barrier for holes is the channel's valence edge less the insulator's, and that for electrons is the insulator's conduction edge less the channel's. By our own rule, the glass's valence edge passes over one filled level for every 20 anions, which in oxides usually puts it 0.2 to 0.7 eV under the highest, and with nitrogen can put it further. Its conduction edge passes over up to as many empty levels that are spread over fewer than ten atoms.", "run_times": ["r²SCAN and HSE06 on the channel in our DFT code, 2 runs (3 to 12 atoms): 8 to 30 s each on 16 vCPUs (AMD EPYC, Intel Xeon).", "melt, quench and vibrations of the glass with PET-MAD, 6 runs (102 atoms): 848 to 882 s each on 4 vCPUs (Intel Xeon).", "r²SCAN relaxation of the glass in our DFT code, 6 runs (102 atoms): 96 to 300 s each on 16 vCPUs (AMD EPYC, Intel Xeon).", "levels of the glass in our DFT code, once with HSE06 and twice with dielectric-dependent PBE0, 6 runs (102 atoms): 408 to 604 s each on 16 vCPUs (AMD EPYC, Intel Xeon).", "melt and quench of the film with PET-MAD, 16 runs (132 atoms): 2,021 to 2,594 s each on 4 vCPUs (AMD EPYC).", "relaxation of the sheet on the film with PET-MAD and D3, 16 runs (168 atoms): 514 to 681 s each on 4 vCPUs (AMD EPYC).", "r²SCAN+rVV10 relaxation of the stack in our DFT code, 16 runs (168 atoms): 72 to 140 s each on 16 vCPUs (AMD EPYC, Intel Xeon)."]}